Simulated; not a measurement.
{"formula": "Mg5Pd2Sn4", "space_group": "Pbam", "property": "Bader charges", "method": {"name": "r²SCAN, with Bader's analysis of the density", "program": "our DFT code", "known_error": "In our tests on over 100 crystals, our DFT code's and VASP's mean charges of an element differed by 0.01 e in the median, and by about 0.3 e at most, in perchlorates, where our DFT code's match a calculation with all the electrons."}, "notes": ["Sites are numbered by element in the order of the structure's list, and are given only where an element's atoms differ by 0.05 e or more.", "A Bader charge is not an oxidation state: in a salt it's usually smaller, and in an alloy it also counts how the atoms share the space.", "Our own script averages the atoms' charges, and gives any maximum of the density on a bond between two like atoms of a non-metal or metalloid to those atoms.", "Electrons between the atoms, as in an electride, count as an atom's unless the density has a maximum there.", "The values leave out spin–orbit coupling.", "The remaining notes are on the crystal's structure and ground state.", "r²SCAN puts grey tin, the reference for Sn, about 0.1 eV per atom too far below white tin, the metal (against the real difference in Mehl et al., arXiv:2010.07168). So a metal's formation energy can be about 0.1 eV too high for each Sn atom, as our fit to measured intermetallics also finds, with a wide scatter. That changes its energy above the hull only where elemental Sn is a competing phase."], "structure": {"cell": {"a": 7.78, "b": 17.149, "c": 3.393}, "sites": [["Mg", "2a", 0, 0, 0], ["Mg", "4g", 0.122, 0.4169, 0], ["Mg", "4g", 0.2253, 0.2208, 0], ["Pd", "4h", 0.0088, 0.3043, 0.5], ["Sn", "4h", 0.093, 0.8491, 0.5], ["Sn", "4h", 0.2039, 0.5659, 0.5]], "relaxed_in": "r²SCAN", "starting_structure": "a calculated one from the Alexandria database"}, "values": {"mean_charges_e": {"Mg": 1.56, "Pd": -1.7, "Sn": -1.1}, "charges_of_unlike_sites_e": {"Sn1": -0.97, "Sn2": -1.23}, "mean_basin_volumes_Å3": {"Mg": 6.6, "Pd": 28.2, "Sn": 34.2}}, "ground_state": {"method": "r²SCAN", "program": "our DFT code", "energy_above_hull_meV_per_atom": 62, "magnetic_order": "none"}, "run_times": {"this_property": ["Our DFT code, r²SCAN single point with Bader charges (22 atoms, 200 k-points): 40 s on 16 vCPUs (Intel Xeon)."]}}